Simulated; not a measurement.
{"formula": "Co5PdPt6", "space_group": "Cmmm", "property": "magnetic ground state among collinear orders", "method": {"name": "r²SCAN", "program": "dft", "known_error": "On metals of V to Ni other than oxides and halides in our tests, it told rightly whether a magnet has a net moment or is an antiferromagnet in 82 of 96, made strong magnets' net moments 14% too large on average, and gave moments to 13 of 22 that have no magnetic order. Its competing phases and elements may have used any of our builds. Put on one zero, their energies agreed within 0.13 meV per atom in nine of ten, but about one magnetic run in fifty ended in another state."}, "notes": ["The moments are spins alone, and a site's is that within a sphere whose radius is about 0.4 of its atom's shortest bond.", "A label such as Co1 counts that element's sites, in the structure's order.", "The values with spin–orbit coupling rest on a further run, with no atom moved and the spins started along c. All the others leave it out.", "Moments that are too large can reverse the polarisation's sign, as they do in iron.", "r²SCAN puts the magnetic metals Cr, Fe and Co too low in energy beside many of their compounds, so one that has been made can seem unstable, most of all where that element is among its competing phases.", "In our tests r²SCAN made most magnetic metals' net moments too large, a few by over half. A weak moment can be several times too large, and even a large one may not be real."], "caution": "Some of these results are doubtful; see the notes after them.", "values": {"magnetic_order": "ferromagnetic", "kind_of_order_is_decided_in_this_method": true, "net_moment_μB_per_formula_unit": 13.11, "magnetisation_T": 0.93, "site_moments_μB": {"Co1": 2.26, "Co2": 2.2, "Co3": 2.26, "Pd": 0.32, "Pt1": 0.38, "Pt2": 0.37}, "spin_polarisation_at_fermi_level_percent": -34, "with_spin_orbit": {"sizes_of_spin_moments_μB": {"Co": 2.23, "Pd": 0.29, "Pt": 0.37}, "net_spin_moment_μB_per_formula_unit": 13.02}, "without_it_on_the_same_k_points": {"sizes_of_spin_moments_μB": {"Co": 2.24, "Pd": 0.3, "Pt": 0.37}, "net_spin_moment_μB_per_formula_unit": 13.08}, "list_of_orders": [{"order": "parallel spins", "energy_meV_per_magnetic_atom": 0}, {"order": "spins opposed in none of the Co3–Co3 pairs at 2.60 Å, half of the Co2–Co3 pairs at 3.77 Å and none of the Co1–Co2 pairs at 3.80 Å", "energy_meV_per_magnetic_atom": 28}, {"order": "spins opposed in none of the Co3–Co3 pairs at 2.60 Å, all of the Co2–Co3 pairs at 3.77 Å and none of the Co1–Co2 pairs at 3.80 Å", "energy_meV_per_magnetic_atom": 52}, {"order": "spins opposed in all of the Co3–Co3 pairs at 2.60 Å, half of the Co2–Co3 pairs at 3.77 Å and none of the Co1–Co2 pairs at 3.80 Å", "energy_meV_per_magnetic_atom": 80}]}, "structure": {"cell": {"a": 3.845, "b": 11.392, "c": 7.541}, "sites": [["Co", "2a", 0, 0, 0], ["Co", "4i", 0, 0.3333, 0], ["Co", "4j", 0, 0.3267, 0.5], ["Pd", "2d", 0, 0, 0.5], ["Pt", "4l", 0, 0.5, 0.2398], ["Pt", "8n", 0, 0.168, 0.2446]], "relaxed_in": "r²SCAN", "starting_structure": "a calculated one from the Alexandria database"}, "ground_state": {"method": "r²SCAN", "program": "dft", "energy_above_hull_meV_per_atom": 8}, "notes_on_the_results": {"notes": ["By their coarse meshes of k-points, the list's energies can be several meV off.", "The polarisation is averaged over about 0.1 eV, and is negative since it favours the minority spin.", "This is the lowest state found from 29 collinear starts. The list's distances and energies, per Co, are from rougher runs with fewer k-points, on the structure relaxed from parallel spins. With the two compared states relaxed and with the full k-points, the best other state lies 26 meV per Co higher. The list leaves out further states, from +64 up."]}}